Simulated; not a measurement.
{"formula": "Ag2WO4", "space_group": "Pnnm", "property": "each d shell's own U and V, and the gap and moments with them", "method": {"name": "linear response for U and V in r²SCAN, starting from the crystal as relaxed in r²SCAN", "program": "dft", "settings": {"element": "W"}, "run_in": "r²SCAN+U+V", "as_run": ["The DFT code calculated U and V by linear response in r²SCAN, without spin and with no atom moved, and repeated that until they were self-consistent."], "by_quantity": ["band gap: r²SCAN with its own U and V"], "in_general": "U, the repulsion within a d shell, and V, that with the ligands' p shells, come from their occupations' response to shifted levels, self-consistently in r²SCAN, on the ground state's structure and magnetic order. A U belongs to its functional and orbitals, here the 2+ ions'. Gaps missed measured ones by 0.4 eV on average in chlorides, bromides and chalcogenides, and 1 in oxides. MnF₂'s is over 3 eV too narrow. The DFT code calculates the states, their responses and each U and V. Our own scripts take means, gaps and orbitals' shares from its outputs, and the middle of any V that it gives only as a range.", "caveats": ["U and V are calculated, but the orbitals on which they act were chosen here partly for giving gaps nearer to some measured ones, perhaps including this crystal's."]}, "notes": ["The DFT code calculated U and V by linear response in r²SCAN, without spin and with no atom moved, and repeated that until they were self-consistent."], "structure": {"cell": {"a": 6.169, "b": 10.136, "c": 12.125}, "sites": [["Ag", "2a", 0, 0, 0], ["Ag", "2c", 0, 0.5, 0], ["Ag", "4e", 0, 0, 0.2818], ["Ag", "8h", 0.0117, 0.2456, 0.1491], ["W", "4f", 0, 0.5, 0.3558], ["W", "4g", 0.4858, 0.7262, 0], ["O", "4g", 0.2961, 0.3896, 0], ["O", "4g", 0.3391, 0.916, 0], ["O", "8h", 0.1655, 0.6535, 0.3896], ["O", "8h", 0.1823, 0.1748, 0.3867], ["O", "8h", 0.1857, 0.4228, 0.2637]], "relaxed_in": "r²SCAN", "starting_structure": "a calculated one from the Materials Project"}, "values": {"mean_U_by_linear_response_in_r²SCAN_in_eV": 3.82, "mean_V_to_the_ligands_by_linear_response_in_r²SCAN_in_eV": 0.91, "band_gap_by_r²SCAN+U+V_in_eV": 1.99, "band_gap_by_r²SCAN+U_with_its_own_U_and_no_V_in_eV": 1.9, "largest_moment_of_an_atom_by_r²SCAN+U+V_in_μB": 0}, "notes_on_the_results": {"notes": ["U: W1 3.81 and W2 3.83 eV. V: W–O 1.03 to 1.13 eV at 1.78 Å and 0.66 eV at 2.18 Å, with 0.74 to 1.08 eV at lengths between.", "The d shell is full on Ag1, Ag2, Ag3 and Ag4, which get no U, since a full shell barely responds.", "Raising the d levels of one W atom drives electrons out of its shell at 0.411 per eV with the potential held, and at 0.168 once the other electrons have responded, on average over the W atoms. U is roughly the difference of those two rates' reciprocals.", "Occupations of the natural d orbitals, out of 1: W1, 3.49 electrons, 0.39 × 2, 0.34, 0.32 × 2 of each spin; W2, 3.51 electrons, 0.38 × 2, 0.33 × 3 of each spin.", "Band gap: U and V give 1.99 eV, the same U alone gives 1.90 eV, and plain r²SCAN gives 1.87 eV.", "Within 0.3 eV of the k-mesh's band edges, the valence band is 59% Ag d and 34% O p, and the conduction band 15% W d, 13% Ag d, 7% O p and 65% other orbitals. Here d is counted on the 2+ ions' orbitals, and the other orbitals are all the rest, such as s bands and the other cations' empty shells."]}, "run_times": {"this_calculation": ["r²SCAN+U+V self-consistent Hubbard parameters by DFPT with ground states and bands (56 atoms, 4 k-points, 2-point q-mesh): 25 min on 60 vCPUs (AMD EPYC)."]}}